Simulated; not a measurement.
{"series": "Scattering at Mo(100), with roughness on the atoms' scale", "what_changes": "the roughness", "about": "These values are gathered from the members' own records, and the series may have further members that aren't given here. A pair of members is compared in the methods that have both. The methods disagree on it if two put it in opposite orders, each by more than any stated margin, and it's otherwise too close to tell if one is within that margin. Signs are counted likewise. A percentage is null where the mean size is within the margin. Agreement between methods doesn't show that they're right.", "quantities": [{"quantity": "drift_lost", "methods_and_checks": ["Plane-wave PAW DFT in the DFT code gave the probabilities with which the face reflects each Bloch state at the Fermi level of a half-infinite crystal into each other one. Boltzmann's equation then gave what that costs a current along the face, with the crystal's own band velocities and one mean free path for all states. Nothing is fitted. Structures were relaxed in r²SCAN (with rVV10 under a sheet), in cells about 1 nm wide, but for steps and ordered layers. A learned potential first relaxed any defects and roughness, and annealed or melted any cover that was laid at random, which may have ordered. All methods share those structures. Faces and their endings were chosen by their geometry, and not by their energies. drift_lost is 0 for a face that keeps every electron's velocity along it, and 1 for a diffuse one, and it passes 1 where electrons are turned back. One minus it is the specularity that gives a thick film the same resistivity under Fuchs' boundary condition on this crystal's own Fermi surface. That isn't the one that the free-electron formula would fit, nor the share that keeps its wavevector. The added resistivity times the thickness is for one such face on a film that is much thicker than the mean free path, and doesn't depend on that path. Both are means over the current's directions in the face, unless one is named. A point defect's cross-section is the rise in drift_lost over the flat bare face's, times the area for each defect. The atoms are frozen. Left out are roughness on scales beyond the cell, any conduction by surface states or by a covering layer itself, collisions while an electron lingers at the face, and a thin film's own quantised bands. This method missed its lab check. The main method differed from 14 measured rises in resistivity of thin single-crystal films, of 6 elemental metals, by a factor of 1.8 on average (all too low), with a guessed roughness or cover and the other face diffuse. In the one magnet it was over fourfold too low. It differed from 12 measured effects of covering or roughening a face by a factor of 2.0 on average, and on differences between one metal's covers did hardly better than predicting none. Nearly all of those measurements are from one laboratory. No compound has a firm check. Earlier calculations of scattering at faces missed too. For adsorbates in eight small cells, a cutoff of 570 eV, a thicker slab and a denser self-consistent mesh each moved drift_lost by at most 1.5%, four times the summed k-points by at most 3% (but one bare face's by 7%), and a deeper and finer relaxation by at most 6%. Cells 1.5 times as wide moved it by at most 3% for four rough faces and by +13% for an oxidised one, and raised four lone adsorbates' cross-sections by 0 to 23%. A smearing of 0.2 eV can itself change a face's reflections. Quantum wave packets, in tight-binding models fitted to DFT, were run on wide unrelaxed films 4 to 10 nm thick, with a lifetime of 15 fs. Their rise over the bulk's resistivity was the following multiple of this model's for the same finite film: 1.07 to 1.4 for rough Cu(111) and Cu(100), 1.4 to 1.6 for rough Rh(111), 1.6 to 2.4 for rough Mo(100), 0.8 to 0.9 for flat Cu(111), 1.2 to 1.3 for flat Rh(111), and 1.6 to 1.9 for flat Mo(100). On flat Cu(100) they gave a rise of 2 to 4%, where this model gives under 0.5%."], "members": [{"member": "flat and bare", "note": "In this cell the flat bare face is reconstructed, with its outermost atoms 0.25 Å rms off the crystal's period. It may differ in another cell or when warm.", "r²SCAN": 0.631, "PBEsol": 0.619, "LAK": 0.631}, {"member": "a quarter of a further layer, on random sites", "note": "A whole layer of the conductor is 1.58 Å thick. In this cell the flat bare face is reconstructed, with its outermost atoms 0.25 Å rms off the crystal's period. It may differ in another cell or when warm.", "r²SCAN": 0.802, "PBEsol": 0.791, "LAK": 0.801}, {"member": "half of a further layer, on random sites", "note": "A whole layer of the conductor is 1.58 Å thick. In this cell the flat bare face is reconstructed, with its outermost atoms 0.25 Å rms off the crystal's period. It may differ in another cell or when warm.", "r²SCAN": 0.813, "PBEsol": 0.809, "LAK": 0.808}, {"member": "three quarters of a further layer, on random sites", "note": "A whole layer of the conductor is 1.58 Å thick. In this cell the flat bare face is reconstructed, with its outermost atoms 0.25 Å rms off the crystal's period. It may differ in another cell or when warm.", "r²SCAN": 0.829, "PBEsol": 0.812, "LAK": 0.838}, {"member": "about half of a further layer, on the sites nearest to one point", "note": "It has one in each 159 Å². A whole layer of the conductor is 1.58 Å thick. In this cell the flat bare face is reconstructed, with its outermost atoms 0.25 Å rms off the crystal's period. It may differ in another cell or when warm.", "r²SCAN": 0.82, "PBEsol": 0.816, "LAK": 0.814}, {"member": "about one further layer's atoms, heaped two layers high about one point", "note": "It has one in each 159 Å². A whole layer of the conductor is 1.58 Å thick. In this cell the flat bare face is reconstructed, with its outermost atoms 0.25 Å rms off the crystal's period. It may differ in another cell or when warm.", "r²SCAN": 0.896, "PBEsol": 0.887, "LAK": 0.893}, {"member": "half of a further layer, as a strip between two straight steps", "note": "A whole layer of the conductor is 1.58 Å thick. Its steps are about 12.6 Å apart. In this cell the flat bare face is unreconstructed, though in a wider one it reconstructs, and its drift_lost in r²SCAN is then 0.63 at the Fermi level.", "r²SCAN": 0.79, "PBEsol": 0.778, "LAK": 0.791}], "agreement": {"margin": 0.02, "all methods": {"on_each_member's_sign": {"agree": 7, "disagree": 0}, "on_each_pair's_order": {"agree": 14, "disagree": 0, "too_close_to_tell": 7}}, "PBEsol against r²SCAN": {"on_each_member's_sign": {"agree": 7, "disagree": 0}, "on_each_pair's_order": {"agree": 15, "disagree": 0, "too_close_to_tell": 6}, "mean_difference": -0.00986, "mean_absolute_difference_as_percent_of_the_mean_size": 1.2, "mean_absolute_difference_in_changes_between_members_as_percent_of_their_mean_size": 6.5}, "LAK against r²SCAN": {"on_each_member's_sign": {"agree": 7, "disagree": 0}, "on_each_pair's_order": {"agree": 14, "disagree": 0, "too_close_to_tell": 7}, "mean_difference": -0.000714, "mean_absolute_difference_as_percent_of_the_mean_size": 0.4, "mean_absolute_difference_in_changes_between_members_as_percent_of_their_mean_size": 6.7}}}]}